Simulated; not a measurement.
{"formula": "HfVPt6", "space_group": "P4/mmm", "property": "Bader charges", "method": {"name": "r²SCAN, with Bader's analysis of the density", "program": "our DFT code", "known_error": "In our tests on over 100 crystals, our DFT code's and VASP's mean charges of an element differed by 0.01 e in the median, and by about 0.3 e at most, in perchlorates, where our DFT code's match a calculation with all the electrons."}, "notes": ["Sites are numbered by element in the order of the structure's list, and are given only where an element's atoms differ by 0.05 e or more.", "A Bader charge is not an oxidation state: in a salt it's usually smaller, and in an alloy it also counts how the atoms share the space.", "Our own script averages the atoms' charges, and gives any maximum of the density on a bond between two like atoms of a non-metal or metalloid to those atoms.", "Electrons between the atoms, as in an electride, count as an atom's unless the density has a maximum there.", "The values leave out spin–orbit coupling.", "The remaining notes are on the crystal's structure and ground state.", "r²SCAN can give a metal moments that are too large, or that the real one lacks, and can choose the wrong order."], "values": {"mean_charges_e": {"Hf": 2.0, "V": 1.41, "Pt": -0.57}, "charges_of_unlike_sites_e": {"Pt1": -0.66, "Pt2": -0.48, "Pt3": -0.57}, "mean_basin_volumes_Å3": {"Hf": 11.2, "V": 9.4, "Pt": 17.2}}, "structure": {"cell": {"a": 3.959, "c": 7.91}, "sites": [["Hf", "1a", 0, 0, 0], ["V", "1b", 0, 0, 0.5], ["Pt", "1c", 0.5, 0.5, 0], ["Pt", "1d", 0.5, 0.5, 0.5], ["Pt", "4i", 0, 0.5, 0.2551]], "relaxed_in": "r²SCAN", "starting_structure": "a calculated one from the Alexandria database"}, "ground_state": {"method": "r²SCAN", "program": "our DFT code", "energy_above_hull_meV_per_atom": 16, "magnetic_order": "ferromagnetic"}, "run_times": {"this_property": ["Our DFT code, r²SCAN single point with Bader charges (8 atoms, 784 k-points, spin-polarised): 96 s on 4 vCPUs (AMD EPYC)."]}}